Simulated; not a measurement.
{"formula": "Ti6IrGa", "space_group": "Pm-3", "property": "Bader charges", "method": {"name": "r²SCAN, with Bader's analysis of the density", "program": "our DFT code", "known_error": "In our tests on over 100 crystals, our DFT code's and VASP's mean charges of an element differed by 0.01 e in the median, and by about 0.3 e at most, in perchlorates, where our DFT code's match a calculation with all the electrons."}, "notes": ["A Bader charge is not an oxidation state: in a salt it's usually smaller, and in an alloy it also counts how the atoms share the space.", "Our own script averages the atoms' charges, and gives any maximum of the density on a bond between two like atoms of a non-metal or metalloid to those atoms.", "Electrons between the atoms, as in an electride, count as an atom's unless the density has a maximum there.", "The values leave out spin–orbit coupling.", "The remaining notes are on the crystal's structure and ground state.", "r²SCAN can give a metal moments that are too large, or that the real one lacks, and can choose the wrong order."], "caution": "The crystal's structure or ground state is in some doubt; see the notes after the results.", "structure": {"cell": {"a": 5.035}, "sites": [["Ti", "6f", 0.2493, 0, 0.5], ["Ir", "1a", 0, 0, 0], ["Ga", "1b", 0.5, 0.5, 0.5]], "relaxed_in": "r²SCAN", "starting_structure": "a calculated one from the Open Quantum Materials Database"}, "values": {"mean_charges_e": {"Ti": 0.79, "Ir": -2.96, "Ga": -1.77}, "mean_basin_volumes_Å3": {"Ti": 12.7, "Ir": 28.6, "Ga": 22.8}}, "ground_state": {"method": "r²SCAN", "program": "our DFT code", "energy_above_hull_meV_per_atom": 9, "magnetic_order": "ferromagnetic", "kind_of_order_is_decided_in_this_method": false}, "notes_on_the_results": {"notes": ["The remaining notes are on the crystal's structure and ground state.", "The magnetic order is undecided, since the lowest states are too close to rank with confidence."]}, "run_times": {"this_property": ["Our DFT code, r²SCAN single point with Bader charges (8 atoms, 864 k-points, spin-polarised): 49 s on 4 vCPUs (AMD EPYC)."]}}